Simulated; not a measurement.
{"formula": "Pb2InNpBr8", "space_group": "P2/m", "property": "orbital make-up of the electronic states", "method": {"name": "r²SCAN+U (U = 1 eV on Np), with Löwdin's projections of the states", "program": "dft", "known_error": "We haven't tested it with a U on an f shell, and without a U another choice of orbitals often changes a share by 10 to 60% of itself, and typically moves a centre by 0.1 eV, or by 0.3 for an early metal's d and 0.7 for a metal's p."}, "notes": ["The DFT code projects the states on free atoms' orbitals, made orthogonal by Löwdin's method, and our own script averages over energy, so counts and shares are approximate.", "A shell's centre is the mean energy of the middle 80% of its filled states, over all its element's atoms, and its marks are the means around their 10% and 90% points. Its count includes its share of the bonds, so a formally empty shell has one too.", "Energies are from the valence-band top, and states are counted down to −12 eV, or −17 for Pb 6s, Pb 6p, In 5s, In 5p, Np 6d and Br 4p. A shell may have gaps between its marks, so its centre is a mean and needn't be a level. Weight in a distant band can pull a mark far out, and the centre too.", "The U lowers the filled states of the shell that it acts on and raises the empty ones, so these figures depend on its size.", "In reality the 5f states of Np are much changed by spin–orbit coupling and by correlation, which are left out, so their figures are only a rough guide.", "The shares of the highest filled and the lowest empty state are means over any states that are degenerate with them. Those within 0.3 eV can differ, since a flatter band nearby can outweigh that state.", "The rest of the states lies in shells that aren't named, such as most elements' outer s, or in no orbital, as between the atoms. Most metals' empty p shells aren't projected on, so their neighbours' counts and shares take in part of that weight.", "The d shell of Np is wide enough to take in part of the neighbours' states, so its weight in the filled states can be too high.", "These states are calculated without spin–orbit coupling, which would split Br 4p, In 5p and Pb 6p.", "The remaining notes are on the crystal's structure and ground state.", "The ground state's moments on neptunium are the spins alone, without the orbital moments that spin–orbit coupling brings. The real moments on neptunium, and their order, may be quite different, or they may vanish.", "With spin–orbit coupling a gap in r²SCAN+U is usually too narrow, so it needn't be nearer the real one than the gap without.", "r²SCAN+U can choose the wrong magnetic order, or give one to a crystal that really has none."], "caution": "The crystal's structure or ground state is in some doubt; see the notes after the results.", "values": {"filled_shells": {"Pb 6s": {"electrons_per_atom": 2.0, "centre_eV": -7.52, "lower_mark_eV": -8.5, "upper_mark_eV": -2.0}, "Pb 6p": {"electrons_per_atom": 1.3, "centre_eV": null, "lower_mark_eV": null, "upper_mark_eV": -2.4}, "In 5s": {"electrons_per_atom": 1.9, "centre_eV": -2.29, "lower_mark_eV": -4.5, "upper_mark_eV": -0.2}, "In 5p": {"electrons_per_atom": 0.8, "centre_eV": null, "lower_mark_eV": null, "upper_mark_eV": -2.2}, "Np 6d": {"electrons_per_atom": 1.7, "centre_eV": null, "lower_mark_eV": null, "upper_mark_eV": -2.0}, "Np 5f": {"electrons_per_atom": 4.2, "centre_eV": -0.63, "lower_mark_eV": -2.1, "upper_mark_eV": -0.3}, "Br 4p": {"electrons_per_atom": 5.4, "centre_eV": -2.57, "lower_mark_eV": -3.8, "upper_mark_eV": -1.6}}, "shares_within_0.3_eV_of_the_valence_band_top_percent": {"Br 4p": 37, "In 5s": 31, "Np 5f": 27, "Pb 6p": 2, "Pb 6s": 1, "Np 6d": 1, "the rest": 2}, "shares_within_0.3_eV_of_the_conduction_band_bottom_percent": {"Np 5f": 65, "Pb 6p": 23, "Br 4p": 3, "Np 6d": 3, "In 5p": 1, "the rest": 4}, "shares_of_the_highest_filled_state_percent": {"Br 4p": 47, "In 5s": 35, "Np 5f": 13, "Pb 6s": 4, "Pb 6p": 1, "the rest": 1}, "shares_of_the_lowest_empty_state_percent": {"Pb 6p": 62, "Np 5f": 19, "In 5p": 4, "Br 4p": 3, "Np 6d": 2, "the rest": 9}, "other_spins_edge_below_the_valence_band_top_eV": 0.07, "other_spins_edge_above_the_conduction_band_bottom_eV": 0.06, "top_and_bottom_have_opposite_spins": false}, "structure": {"cell": {"a": 6.947, "b": 9.2, "c": 7.166, "beta": 90.71}, "sites": [["Pb", "2i", 0, 0.2454, 0], ["In", "1g", 0.5, 0, 0.5], ["Np", "1h", 0.5, 0.5, 0.5], ["Br", "2m", 0.2353, 0, 0.8656], ["Br", "2n", 0.2575, 0.5, 0.8333], ["Br", "4o", 0.25, 0.2746, 0.3503]], "relaxed_in": "r²SCAN+U (U = 1 eV on Np)", "starting_structure": "a calculated one from the Alexandria database"}, "ground_state": {"method": "r²SCAN+U", "program": "dft", "energy_above_hull_meV_per_atom": 46, "magnetic_order": "ferromagnetic", "kind_of_order_is_decided_in_this_method": false}, "notes_on_the_results": {"notes": ["Part of Pb 6p lies far down, among the s bands, which pull its lower mark down to −14.3 eV, and can pull its centre too, which comes out at −4.46 eV, so neither is given as a value.", "Part of In 5p lies far down, among the s bands, which pull its lower mark down to −14.8 eV, and can pull its centre too, which comes out at −4.70 eV, so neither is given as a value.", "Part of Np 6d lies far down, among the s bands, which pull its lower mark down to −14.9 eV, and can pull its centre too, which comes out at −4.62 eV, so neither is given as a value.", "The remaining notes are on the crystal's structure and ground state.", "The magnetic order is undecided, since the lowest states are too close to rank with confidence.", "The gap depends on the order: in r²SCAN+U and on the same k-points, another state, with opposed spins and no net moment, has a gap that is 0.07 eV wider.", "The electrons with a U may settle in several states, and this is the lowest that a search found in this cell."]}, "run_times": {"this_property": ["r²SCAN+U single point with density of states (12 atoms, 48 k-points, 384-point k-mesh for the density of states, spin-polarised): 1.8 min on 16 vCPUs (Intel Xeon)."]}}